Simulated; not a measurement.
{"formula": "Zn2SiO4", "space_group": "Pbca", "property": "band gap under pressure", "method": {"name": "r²SCAN, from cells of slightly less and more volume with the shape and atoms relaxed, at 0 K", "program": "dft", "known_error": "In our tests of r²SCAN on nine mostly stiff crystals without moments, the gap's dE/d ln V was on average 1.0 eV from the measured one and its dE/dP 7 meV per GPa, though a soft crystal's error per GPa can be many times that."}, "notes": ["The remaining notes are on the crystal's structure and ground state.", "The measured crystal that matches it was made under high pressure, and may be only metastable at normal pressure.", "A real form can lie above another if it is made at high pressure or temperature. DFT can also misrank two forms, as r²SCAN puts rutile above anatase, and hcp Co above bcc.", "The gap in r²SCAN is typically 20 to 30% too narrow, by our tests."], "caution": "The crystal's structure or ground state is in some doubt; see the notes after the results.", "structure": {"cell": {"a": 6.108, "b": 10.905, "c": 9.678}, "sites": [["Zn", "8c", 0.0563, 0.1594, 0.185], ["Zn", "8c", 0.1539, 0.5634, 0.9193], ["Si", "8c", 0.1371, 0.6246, 0.6196], ["O", "8c", 0.0758, 0.1359, 0.9814], ["O", "8c", 0.0971, 0.5132, 0.7301], ["O", "8c", 0.1495, 0.0987, 0.5231], ["O", "8c", 0.1686, 0.7511, 0.2148]], "relaxed_in": "r²SCAN", "starting_structure": "a measured one from the Crystallography Open Database"}, "values": {"gap_slope_with_pressure_meV_per_GPa": 36.9, "gap_slope_with_log_volume_eV": -4.38, "least_direct_gap_slope_with_log_volume_eV": -3.56, "hydrostatic_bulk_modulus_GPa": 119}, "ground_state": {"method": "r²SCAN", "program": "dft", "energy_above_hull_meV_per_atom": 45, "band_gap_eV": 3.35, "magnetic_order": "none"}, "notes_on_the_results": {"notes": ["With 2% less and more volume (steps of 0.02 in ln V), and the shape and atoms relaxed, the pressure changes by +2.43 and −2.32 GPa, which is a bulk modulus of 119 GPa. Each 1% of volume changes a by 0.23%, b by 0.26% and c by 0.51%.", "The r²SCAN gap changes by +85 meV when squeezed and by −90 meV when stretched, so dE/d ln V is −4.38 eV and dE/dP is 36.9 meV per GPa.", "The least direct gap changes by +68 meV when squeezed and by −75 meV when stretched, so its dE/d ln V is −3.56 eV and its dE/dP is 30.0 meV per GPa.", "The remaining notes are on the crystal's structure and ground state.", "The crystal lies 45 meV per atom above another structure of this formula, a measured one (COD 9007627) in space group R-3."]}, "run_times": {"this_property": ["r²SCAN relaxation in a fixed cell, 6 runs (56 atoms, 60 k-points): from 40 s (3 steps) to 1.8 min (5 steps) on 16 vCPUs (Intel Xeon), summing to 6.5 min.", "r²SCAN single point with band energies, 3 runs (56 atoms, 16 k-points, bands at 69 k-points): 36 to 48 s each on 16 vCPUs (Intel Xeon), summing to 2.0 min.", "Together these used 2.3 vCPU-hours."]}}